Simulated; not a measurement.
{"formula": "LaYTe2", "space_group": "R-3m", "property": "plasma frequency and Fermi velocity", "method": {"name": "r²SCAN+rVV10", "program": "The DFT code and BoltzTraP2 26.3.1", "known_error": "In our tests on 28 metals, its plasma frequencies missed the measured ones by 13% in the median and were mostly too high, most of all in the magnets Fe and FeSn, at 1.7 and 2.6 times the measured."}, "notes": ["BoltzTraP2 interpolated the bands from 1248 irreducible k-points. The sums over the Fermi surface are at 300 K, without spin–orbit coupling. The plasma frequency is Drude's, unscreened. All electrons are taken to have one mean free path λ, which isn't calculated. Correlations that make electrons heavier are left out."], "values": {"plasma_frequency_eV": 5.03, "rms_fermi_velocity_1e5_m_per_s": 6.97, "resistivity_times_mean_free_path_1e-16_ohm_m2": 14.4, "lowest_plasma_frequency_eV": 4.95, "highest_plasma_frequency_eV": 5.18, "resistivity_times_mean_free_path_along_best_axis_1e-16_ohm_m2": 13.6, "resistivity_times_mean_free_path_along_worst_axis_1e-16_ohm_m2": 14.9}, "structure": {"cell": {"a": 4.421, "c": 22.134}, "sites": [["La", "3a", 0, 0, 0], ["Y", "3b", 0, 0, 0.5], ["Te", "6c", 0, 0, 0.2443]], "relaxed_in": "r²SCAN+rVV10", "starting_structure": "a calculated one from the Alexandria database"}, "ground_state": {"method": "r²SCAN+rVV10", "program": "dft", "energy_above_hull_meV_per_atom": 11, "magnetic_order": "none"}, "notes_on_the_results": {"notes": ["The plasma frequency is 4.95 eV in the ab plane and 5.18 along c, with a root mean square of 5.03. On their own k-mesh, these sums have 0.62 states per eV and atom at the Fermi level.", "The resistivity times λ is 14.9 × 10⁻¹⁶ Ω m² in the ab plane and 13.6 along c, with a harmonic mean of 14.4."]}, "run_times": {"this_property": ["r²SCAN+rVV10 single point with band energies, 2 runs (4 atoms, 392 k-points): 7 s (bands at 169 k-points) and 9 s (bands at 88 k-points) on 4 vCPUs (AMD EPYC).", "r²SCAN+rVV10 single point with band energies, 5 runs (4 atoms, 392 k-points): from 7 s (bands at 512 k-points) to 14 s (bands at 1,248 k-points) on 16 vCPUs (AMD EPYC), summing to 46 s.", "BoltzTraP2, band interpolation and Boltzmann transport, 4 runs (4 atoms, 5 bands): from 7 s (88 irreducible k-points) to 13 s (1,248 irreducible k-points) on 4 vCPUs (AMD EPYC), summing to 36 s.", "Together these used 16 vCPU-minutes."]}}